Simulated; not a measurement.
{"formula": "BiWO4", "space_group": "Cmcm", "property": "relaxed structure and formation energy", "method": {"name": "r²SCAN+U (U = 3 eV on W)", "program": "dft", "known_error": "On oxides and halides with a U in our tests, it missed measured formation enthalpies by 0.03 eV per atom and volumes by 1% on average. Its competing phases and elements may have used one too. Put on one zero, their energies agreed within 0.13 meV per atom in nine of ten, but about one magnetic run in fifty ended in another state."}, "notes": ["A learned potential took the relaxation's first steps, and DFT finished it. No distortion of lower symmetry was looked for, except any that an order of spins or orbitals brings, so the crystal may be unstable against one.", "The values with spin–orbit coupling rest on a further run, with no atom moved and the spins started along c. All the others leave it out. Without spin–orbit coupling, the formation energy of a compound of Pb or Bi is probably too low.", "The hull is built from a list of measured and predicted phases of these elements, in the same method. Most of those were relaxed by a learned potential and then loosely by DFT, which in a few left the potential's cell as it was.", "The energies of the metals with a U, and of O₂, F₂ and Cl₂, each have a shift that is fitted to measured formation enthalpies.", "The states at the Fermi level are averaged over about 0.1 eV.", "A label such as O1 counts that element's sites, in the structure's order.", "The formation energy is relative to rhombohedral Bi, W's fitted energy and O₂'s fitted energy.", "The formation energy isn't corrected for spin–orbit coupling.", "The magnetic orders were compared without spin–orbit coupling, which is strong on W, and can change which is lowest.", "r²SCAN+U can choose the wrong magnetic order, or give one to a crystal that really has none.", "A U can give moments to a compound with one d electron that really has none, as it does the metal SrVO₃, and VO₂, whose ions really pair."], "caution": "Some of these results are doubtful; see the notes after them.", "values": {"formation_energy_eV_per_atom": -1.861, "energy_above_hull_meV_per_atom": 41, "band_gap_eV": 0.0, "states_at_fermi_level_per_eV_per_atom": 0.08, "unenhanced_sommerfeld_coefficient_mJ_per_K2_per_mol_of_atoms": 0.19, "density_g_per_cm3": 9.2, "volume_Å3_per_atom": 13.74, "magnetic_order": "ferromagnetic", "kind_of_order_is_decided_in_this_method": false, "net_moment_μB_per_formula_unit": 1.0, "band_gap_with_spin_orbit_eV": 0.0, "states_at_fermi_level_with_spin_orbit_per_eV_per_atom": 0.1, "dimensions_of_bonding": 3, "is_polar": false, "nearest_neighbours_Å": {"W–O": 1.89, "Bi–O": 2.25}, "neighbours": {"Bi": "6 O (2 at 2.25 and 4 at 2.44 Å)", "W": "6 O (2 at 1.89, 2 at 1.94 and 2 at 2.05 Å) [WO₆ octahedron, angles 79 to 95°]", "O1": "2 W at 1.89 Å (180° apart)", "O2": "2 W at 1.94 Å (173° apart)", "O3": "1 W at 2.05 Å and 3 Bi (1 at 2.25 and 2 at 2.44 Å)"}, "shortest_distances_of_other_pairs_Å": {"Bi–W": 3.41, "W–W": 3.79, "Bi–Bi": 3.83}, "lowest_mixture_of_other_formulas": [{"formula": "Bi2W2O9", "space_group": "Pbcn", "share_of_atoms": 0.771, "formation_energy_eV_per_atom": -1.955, "structure_is_from": "the Materials Project"}, {"formula": "W17O47", "space_group": "P2/m", "share_of_atoms": 0.181, "formation_energy_eV_per_atom": -2.182, "structure_is_from": "the Materials Project"}, {"formula": "Bi", "share_of_atoms": 0.048}], "energy_above_that_mixture_meV_per_atom": 41}, "structure": {"cell": {"a": 3.875, "b": 15.218, "c": 5.591}, "sites": [["Bi", "4c", 0, 0.3079, 0.25], ["W", "4c", 0, 0.0838, 0.25], ["O", "4a", 0, 0, 0], ["O", "4c", 0, 0.5912, 0.25], ["O", "8f", 0, 0.1878, 0.0158]], "relaxed_in": "r²SCAN+U (U = 3 eV on W)", "before_relaxation": {"source": "a calculated one from the Alexandria database", "space_group": "Cmcm", "cell": {"a": 3.928, "b": 15.637, "c": 5.66}, "sites": [["Bi", "4c", 0, 0.3052, 0.25], ["W", "4c", 0, 0.084, 0.25], ["O", "4a", 0, 0, 0], ["O", "4c", 0, 0.5916, 0.25], ["O", "8f", 0, 0.1871, 0.0138]]}}, "notes_on_the_results": {"notes": ["Through its 6 O, Bi shares edges with 6 Bi and 1 W, and corners with 4 W. Through its 6 O, W shares an edge with 1 Bi, and corners with 4 Bi and 4 W (W–O–W 173 to 180°).", "Another structure of this formula, one from the Materials Project in space group I4_1/a, lies 84 meV per atom above the crystal.", "The magnetic order is undecided, since the lowest states are too close to rank with confidence.", "Occupations of the d shells' natural orbitals, out of 1 for each spin, with U = 3 eV on W: W, majority 0.68, 0.55, 0.51, 0.36, 0.35 and minority 0.34 × 2, 0.23, 0.22, 0.20.", "The electrons with a U may settle in several states, and this is the lowest that a search found in this cell.", "The crystal comes out as a metal with its U, which suits insulators: a U favours moments, and an order of charges or orbitals that would open a gap can be missed."]}, "run_times": {"relaxation_and_ground_state": ["The learned potential PET-MAD, first guess at the structure, which DFT may not use (12 atoms): 14 s on 4 vCPUs (AMD EPYC).", "r²SCAN+U single point, 13 runs (12 atoms): from 7 s (36 k-points, spin-polarised, light settings) to 31 s (144 k-points, spin-polarised, light settings) on 4 vCPUs (AMD EPYC), summing to 2.8 min.", "r²SCAN+U single point, 9 runs (spin-polarised): from 9 s (24 atoms, 72 k-points, light settings) to 25 s (24 atoms, 324 k-points) on 16 vCPUs (AMD EPYC), summing to 2.5 min.", "r²SCAN+U search for the lowest filling of the orbitals, 2 runs (12 atoms, 36 k-points, spin-polarised, light settings): 12 to 85 s each on 4 vCPUs (AMD EPYC).", "r²SCAN+U relaxation, 5 runs (spin-polarised): from 19 s (12 atoms, 240 k-points, 6 steps) to 33 s (24 atoms, 120 k-points, 6 steps) on 16 vCPUs (AMD EPYC), summing to 2.1 min.", "r²SCAN+U single point (24 atoms, 80 k-points, spin-polarised, light settings): 23 s on 16 vCPUs (AMD EPYC).", "r²SCAN+U single point with band energies, 3 runs (12 atoms, 648 k-points, spin-polarised): from 15 s (bands at 235 k-points) to 17 s (bands at 52 k-points) on 16 vCPUs (AMD EPYC), summing to 48 s.", "r²SCAN+U single point with density of states (12 atoms, 144 k-points, 1,152-point k-mesh for the density of states, spin-polarised): 22 s on 16 vCPUs (AMD EPYC).", "r²SCAN+U+SOC single point with density of states (12 atoms, 144 k-points, 1,152-point k-mesh for the density of states): 1.9 min on 16 vCPUs (AMD EPYC).", "Together these used 2.4 vCPU-hours."]}}